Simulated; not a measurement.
{"formula": "CrRh2Zn", "space_group": "Fm-3m", "property": "orbital make-up of the electronic states", "method": {"name": "r²SCAN, with Löwdin's projections of the states", "program": "our DFT code", "known_error": "In our tests on 61 crystals, our DFT code and VASP agreed within 0.05 eV on a centre and 1 point on a share nine times in ten, but another choice of orbitals often changes a share by 10 to 60% of itself, and typically moves a centre by 0.1 eV, or by 0.3 for an early metal's d and 0.7 for a metal's p."}, "notes": ["Our DFT code projects the states on free atoms' orbitals, made orthogonal by Löwdin's method, and our own script averages over energy, so counts and shares are approximate.", "A shell's centre is the mean energy of the middle 80% of its filled states, over all its element's atoms, and its marks are the means around their 10% and 90% points. Its count includes its share of the bonds, so a formally empty shell has one too.", "In our tests against measurement (in arXiv:1505.05245 and arXiv:2007.11150), r²SCAN put the d states of Zn and Cd 1.6 to 3.2 eV too high.", "Energies are from the Fermi level, and states are counted down to −12 eV, or −17 for Cr 3d and Zn 3d. A shell may have gaps between its marks, so its centre is a mean and needn't be a level. Weight in a distant band can pull a mark far out, and the centre too.", "Densities of states are of both spins, and are converged to about 5%, except beside narrow peaks and in dips. Those at the Fermi level are averaged over about 0.1 eV, so beside a steep edge they take in its tail.", "The rest of the states lies in shells that aren't named, such as most elements' outer s, or in no orbital, as between the atoms. Most metals' empty p shells aren't projected on, so their neighbours' counts and shares take in part of that weight.", "The remaining notes are on the crystal's structure and ground state.", "r²SCAN can give a metal moments that are too large, or that the real one lacks, and can choose the wrong order."], "values": {"filled_shells": {"Cr 3d": {"electrons_per_atom": 4.8, "centre_eV": -2.33, "lower_mark_eV": -4.8, "upper_mark_eV": -0.7}, "Rh 4d": {"electrons_per_atom": 8.5, "centre_eV": -2.87, "lower_mark_eV": -5.1, "upper_mark_eV": -1.2}, "Zn 3d": {"electrons_per_atom": 10.0, "centre_eV": -7.13, "lower_mark_eV": -7.3, "upper_mark_eV": -6.2}}, "states_at_the_fermi_level_per_eV_per_atom": 0.37, "mean_states_per_eV_per_atom_in_ranges_from_the_fermi_level": {"−1.5 to 0 eV": 0.88, "−0.3 to 0 eV": 0.2, "0 to 0.3 eV": 0.93, "0 to 1.5 eV": 0.64}, "shares_at_the_fermi_level_percent": {"Rh 4d": 59, "Cr 3d": 32, "the rest": 9}, "states_at_the_fermi_level_per_eV_per_atom_of_its_element": {"Cr 3d": 0.47, "Rh 4d": 0.43, "Zn 3d": 0.004}}, "structure": {"cell": {"a": 5.983}, "sites": [["Cr", "4a", 0, 0, 0], ["Rh", "8c", 0.25, 0.25, 0.25], ["Zn", "4b", 0.5, 0.5, 0.5]], "relaxed_in": "r²SCAN", "starting_structure": "a calculated one from the Alexandria database"}, "ground_state": {"method": "r²SCAN", "program": "our DFT code", "energy_above_hull_meV_per_atom": 0, "magnetic_order": "antiferromagnetic"}, "notes_on_the_results": {"notes": ["Within 1.5 eV of the Fermi level the density of states, per eV and atom and averaged over about 0.1 eV, is highest (1.71) at −0.80 eV. Within 1.5 eV of the Fermi level it is lowest (0.20) at −0.15 eV."]}, "run_times": {"this_property": ["Our DFT code, r²SCAN single point with density of states (16 atoms, 7×7×7 k-mesh, 12×12×12 k-mesh for the density of states, spin-polarised): 62 s on 16 vCPUs (AMD EPYC)."]}}